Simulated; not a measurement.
{"formula": "Cs2HgSe2", "space_group": "Pbam", "property": "the band gap in LAK, TASK, mTASK or HLE17, semilocal stand-ins for a hybrid", "method": {"name": "a meta-GGA made for gaps, starting from the crystal as relaxed in r²SCAN+rVV10", "program": "VASP 6.6.1", "settings": {"functional": "HLE17"}, "run_in": "HLE17", "in_general": "Each meta-GGA is self-consistent on the ground state's structure and magnetic order, without spin–orbit coupling. Against measured gaps, our mean signed errors for s–p semiconductors and for insulators over 4.5 eV were: TASK +0.1 and −0.5 eV, mTASK +0.4 and +0.5, LAK −0.2 and −2.4, HLE17 −0.3 and −1.7, and r²SCAN −0.6 and −2.5. All were low for oxides with empty d shells, and TASK averaged −0.7 in oxides and fluorides. VASP gives the levels, and our own scripts find the band edges. Any check in GPAW calls Libxc through a wrapper of our own for LAK and HLE17, and makes some of its PAW files afresh.", "caveats": ["HLE17's authors scaled its exchange and correlation empirically, partly to match semiconductors' measured band gaps, and this crystal may have been among those used."]}, "values": {"band_gap_in_HLE17_in_eV": 2.5, "excess_of_the_least_direct_gap_over_the_band_gap_in_HLE17_in_eV": 0.01}, "structure": {"cell": {"a": 8.221, "b": 10.265, "c": 4.734}, "sites": [["Cs", "4g", 0.1057, 0.3314, 0], ["Hg", "2b", 0, 0, 0.5], ["Se", "4h", 0.2282, 0.5933, 0.5]], "relaxed_in": "r²SCAN+rVV10", "starting_structure": "a measured one from the Crystallography Open Database"}, "notes_on_the_results": {"notes": ["Band gap in HLE17, by VASP, on the structure that r²SCAN+rVV10 gave: 2.50 eV, indirect, from a point near k = (0.33, 0, 0) to Γ. At their nearest, the two edges' k-points lie 0.25 Å⁻¹ apart. The least direct gap is 2.51 eV, at Γ. Here k is in the reciprocal axes of the conventional cell.", "Band gap in r²SCAN+rVV10 itself, by our DFT code in the ground state: 2.26 eV, indirect, from a point near k = (0.35, 0, 0) to Γ."]}, "run_times": {"this_calculation": ["VASP, HLE17 ground state and band-edge search (10 atoms, 45 k-points): 5.0 min on 16 vCPUs (AMD EPYC)."]}}